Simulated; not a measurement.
{"formula": "SrLaPt8B2", "space_group": "P6/mmm", "property": "plasma frequency and Fermi velocity", "method": {"name": "r²SCAN", "program": "The DFT code and BoltzTraP2 26.3.1", "known_error": "In our tests on 28 metals, its plasma frequencies missed the measured ones by 13% in the median and were mostly too high, most of all in the magnets Fe and FeSn, at 1.7 and 2.6 times the measured."}, "notes": ["BoltzTraP2 interpolated the bands from 231 irreducible k-points. The sums over the Fermi surface are at 300 K, without spin–orbit coupling. The plasma frequency is Drude's, unscreened. All electrons are taken to have one mean free path λ, which isn't calculated. Correlations that make electrons heavier are left out."], "values": {"plasma_frequency_eV": 3.8, "rms_fermi_velocity_1e5_m_per_s": 5.48, "resistivity_times_mean_free_path_1e-16_ohm_m2": 20.4, "lowest_plasma_frequency_eV": 3.09, "highest_plasma_frequency_eV": 4.92, "resistivity_times_mean_free_path_along_best_axis_1e-16_ohm_m2": 13.3, "resistivity_times_mean_free_path_along_worst_axis_1e-16_ohm_m2": 27.8}, "structure": {"cell": {"a": 5.532, "c": 7.603}, "sites": [["Sr", "1a", 0, 0, 0], ["La", "1b", 0, 0, 0.5], ["Pt", "2c", "1/3", "2/3", 0], ["Pt", "6i", 0.5, 0, 0.3007], ["B", "2d", "1/3", "2/3", 0.5]], "relaxed_in": "r²SCAN", "starting_structure": "a calculated one from the Open Quantum Materials Database"}, "ground_state": {"method": "r²SCAN", "program": "dft", "energy_above_hull_meV_per_atom": 42, "magnetic_order": "none"}, "notes_on_the_results": {"notes": ["The plasma frequency is 3.09 eV in the ab plane and 4.92 along c, with a root mean square of 3.80. On their own k-mesh, these sums have 0.31 states per eV and atom at the Fermi level.", "The resistivity times λ is 27.8 × 10⁻¹⁶ Ω m² in the ab plane and 13.3 along c, with a harmonic mean of 20.4.", "The remaining notes are on the crystal's structure and ground state.", "The crystal lies 42 meV per atom above another structure of this formula, one from OQMD in space group P6/mmm too but with its atoms arranged differently."]}, "run_times": {"this_property": ["r²SCAN single point with band energies (12 atoms, 245 k-points, bands at 48 k-points): 25 s on 4 vCPUs (Intel Xeon).", "r²SCAN single point with band energies, 4 runs (12 atoms, 245 k-points): from 6 s (bands at 95 k-points) to 35 s (bands at 320 k-points) on 16 vCPUs, summing to 73 s.", "BoltzTraP2, band interpolation and Boltzmann transport, 3 runs (12 atoms): from 7 s (8 bands, 48 irreducible k-points) to 10 s (8 bands, 231 irreducible k-points) on 4 vCPUs (AMD EPYC), summing to 26 s.", "Together these used 23 vCPU-minutes."]}}